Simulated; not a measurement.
{"formula": "Y2Pd4Zn3", "space_group": "Cmce", "property": "electric field gradients and quadrupole couplings", "method": {"name": "r²SCAN", "program": "our DFT code", "known_error": "In our tests on 74 crystals, 83 quadrupole couplings of various elements lay typically 10% from the measured ones, and within 25% four times in five, though small ones can be far off."}, "notes": ["The gradients are for atoms at rest. Vzz is the tensor's principal value of largest size. A coupling is the size of eQVzz/h, for the isotope's tabulated quadrupole moment Q (Stone, IAEA, INDC(NDS)-0833, 2021). A site's number counts its element's sites in the structure's order."], "caution": "Some of these results are doubtful; see the notes after them.", "structure": {"cell": {"a": 5.547, "b": 15.077, "c": 7.55}, "sites": [["Y", "8f", 0, 0.1133, 0.4187], ["Pd", "8e", 0.25, 0.4418, 0.25], ["Pd", "8f", 0, 0.178, 0.0232], ["Zn", "4a", 0, 0, 0], ["Zn", "8e", 0.25, 0.2727, 0.25]], "relaxed_in": "r²SCAN", "starting_structure": "a calculated one from the Open Quantum Materials Database"}, "values": {"sites": {"Y": {"Vzz_1e21_V_per_m2": 2.68, "asymmetry": 0.47}, "Pd1": {"Vzz_1e21_V_per_m2": -9.0, "asymmetry": 1.0, "isotope": "105Pd", "quadrupole_coupling_size_MHz": 144, "highest_NQR_line_MHz": 38.0}, "Pd2": {"Vzz_1e21_V_per_m2": -6.52, "asymmetry": 0.2, "isotope": "105Pd", "quadrupole_coupling_size_MHz": 104, "highest_NQR_line_MHz": 31.0}, "Zn1": {"Vzz_1e21_V_per_m2": -4.9, "asymmetry": 0.32, "Vzz_axis": "at 34° to its shortest bond (to Pd)", "isotope": "67Zn", "quadrupole_coupling_size_MHz": 14.5, "highest_NQR_line_MHz": 4.26}, "Zn2": {"Vzz_1e21_V_per_m2": 2.41, "asymmetry": 0.48, "Vzz_axis": "towards a neighbouring Zn", "isotope": "67Zn", "quadrupole_coupling_size_MHz": 7.11, "highest_NQR_line_MHz": 2.05}}}, "ground_state": {"method": "r²SCAN", "program": "our DFT code", "energy_above_hull_meV_per_atom": 10, "magnetic_order": "none"}, "notes_on_the_results": {"notes": ["The gradient at Pd1 and Pd2 is what is left of large parts that cancel. In our repeats of gradients over 0.3 × 10²¹ V/m² that passed our other checks, our DFT code's and VASP's sizes differed by over a quarter at 3 of 36 sites of Pd and 12 of 55 of Pt.", "At Y, Pd1 and Pd2, a coarser mesh of k-points may change the gradient by up to a quarter, or by 0.04 × 10²¹ V/m² where it is small.", "Where the asymmetry is near 1, Vzz's sign and axis say little."]}, "run_times": {"this_property": ["Our DFT code, r²SCAN single point with electric field gradients, 2 runs (18 atoms): 17 s (320 k-points) and 20 s (672 k-points) on 16 vCPUs (AMD EPYC)."]}}